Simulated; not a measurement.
{"formula": "LiRhSn4", "space_group": "I4/mcm", "property": "Mössbauer parameters", "of": {"nucleus": "119Sn"}, "method": {"name": "r²SCAN", "program": "dft", "known_error": "In our tests its isomer shifts missed 27 measured ones by 0.12 mm/s on average, and its splittings were typically a quarter off, and too large for tin(II)."}, "notes": ["The parameters are for atoms at rest. Velocities are for the γ ray of 23.87 keV. The splitting has the sign of eQVzz, for the excited level's tabulated quadrupole moment Q of −132 mb (Stone, IAEA, INDC(NDS)-0833, 2021).", "The isomer shift is against CaSnO₃ or SnO₂, from the density at the nucleus by a straight line that is fitted to the measured shifts of 27 sites. How well it ranks similar crystals hasn't been tested.", "Spin–orbit coupling is left out, which can move the gradients at and beside Sn. In our tests it moved some heavy elements' by next to nothing, and Bi's in Bi₂Se₃ by over half."], "structure": {"cell": {"a": 6.639, "c": 11.406}, "sites": [["Li", "4c", 0, 0, 0], ["Rh", "4a", 0, 0, 0.25], ["Sn", "16l", 0.1594, 0.6594, 0.1362]], "relaxed_in": "r²SCAN", "starting_structure": "a measured one from the Crystallography Open Database"}, "values": {"sites": {"Sn": {"isomer_shift_mm_per_s": 2.23, "quadrupole_splitting_mm_per_s": 0.69, "Vzz_1e21_V_per_m2": -7.75, "asymmetry": 0.66, "Vzz_axis": "at right angles to c"}}}, "ground_state": {"method": "r²SCAN", "program": "dft", "energy_above_hull_meV_per_atom": 0, "magnetic_order": "none"}, "notes_on_the_results": {"notes": ["By Löwdin's projections, Sn's valence shell holds 1.51 s and 2.61 p electrons, of which the p orbital along the axis of Vzz holds 0.96 electrons, and the two across it 0.82 each on average. These counts move charge from anions to cations, so they compare only between sites with like neighbours, and to about 0.03 electron. In our tests an imbalance of under 0.2 electron followed the gradient poorly. In a few test crystals an s electron was worth about +3.6 mm/s of shift, and a p electron −0.4."]}, "run_times": {"this_property": ["r²SCAN single point with electric field gradients (12 atoms, 800 k-points): 11 s on 16 vCPUs (AMD EPYC).", "r²SCAN single point with electric field gradients (12 atoms, 432 k-points): 16 s on 4 vCPUs (AMD EPYC).", "r²SCAN single point (12 atoms, 432 k-points): 47 s on 4 vCPUs (AMD EPYC).", "Together these used 7.1 vCPU-minutes."]}}